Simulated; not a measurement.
{"formula": "MgS2O7", "space_group": "P-1", "property": "point defect", "of": {"defect": "Mg vacancy", "site": ["Mg", "1a", 0, 0, 0]}, "method": {"name": "HSE06 supercell at one k-point, with the atoms held where r²SCAN left them after a search in PBEsol, and corrected for its size", "program": "VASP 6.6.1, with our DFT code for the band gap and the permittivities, and pydefect 0.10.1 for the correction", "known_error": "This sort of defect wasn't checked systematically, but donors' levels deeper than 0.1 eV were 0.3 eV from measured ones on average, and anion vacancies' 0.5 eV; it binds localised holes less deeply than our study in r²SCAN, by up to 2 eV in the widest gaps."}, "notes": ["Only the nearest neighbours are listed, so longer bonds may be left out.", "The remaining notes are on the crystal's structure and ground state.", "The gap in r²SCAN is typically 20 to 30% too narrow, by our tests."], "caution": "Some of these results are doubtful; see the notes after them.", "structure": {"cell": {"a": 4.912, "b": 6.978, "c": 8.241, "alpha": 92.39, "beta": 94.72, "gamma": 105.92}, "sites": [["Mg", "1a", 0, 0, 0], ["Mg", "1h", 0.5, 0.5, 0.5], ["S", "2i", 0.0032, 0.6427, 0.2661], ["S", "2i", 0.3689, 0.7506, 0.811], ["O", "2i", 0.0885, 0.8072, 0.1643], ["O", "2i", 0.1597, 0.3208, 0.6034], ["O", "2i", 0.159, 0.8596, 0.8199], ["O", "2i", 0.2175, 0.5245, 0.8624], ["O", "2i", 0.2308, 0.5571, 0.3155], ["O", "2i", 0.3969, 0.1894, 0.0633], ["O", "2i", 0.4464, 0.7294, 0.6469]], "relaxed_in": "r²SCAN", "starting_structure": "a calculated one from the Materials Project"}, "values": {"host_band_gap_eV": 7.86, "stable_charges": [0, -1, -2], "further_charges_may_be_stable": true, "transition_levels": [{"charges": "0/-1", "above_valence_band_eV": 1.18, "below_conduction_band_eV": 6.68}, {"charges": "-1/-2", "above_valence_band_eV": 1.8, "below_conduction_band_eV": 6.06}]}, "ground_state": {"method": "r²SCAN", "program": "our DFT code", "energy_above_hull_meV_per_atom": 0, "magnetic_order": "none"}, "notes_on_the_results": {"notes": ["Charges from +2 to −2 were calculated, in a supercell of 60 atoms whose images lie 9.6 Å apart. There, at one mean-value k-point, away from Γ, VASP relaxed 39 defect structures with PBEsol, and then, with r²SCAN, the best at each charge that the defect held. A relaxation stops, often at its first step in the second functional, once it is predicted to gain under 4 meV more in the first or 8 meV in the second, and that gain is counted. One that runs out of steps may have up to 50 meV left. The size correction (after Kumagai and Oba) uses a static permittivity of 3.8 to 5.1 by axis. Of two sites it is on the one that is lowest at a charge of −2, by 0.47 eV in PBEsol. Its other charges were started only there, and on another site its levels may differ.", "VASP then ran HSE06 on three of the defect's structures and on the perfect cell, with the atoms held. Those are the states that were stable in r²SCAN or might become so, and the hybrid hasn't tested any other charge. The valence-band top is the perfect cell's highest level, moved by r²SCAN's step from its k-point to the true top, and the gap of 7.9 eV is HSE06's by our DFT code.", "As the Fermi level rises through the gap, the defect's charge goes from 0 to −1, then −2. (0/−1) lies 1.18 eV above the valence-band top and 6.68 eV below the conduction-band bottom. (−1/−2) lies 1.80 eV above the valence-band top and 6.06 eV below the conduction-band bottom. No positive state was found to be stable in the gap.", "Counting from the valence-band top, the study from r²SCAN's energies, in the same gap, has (0/−1) not settled; (−1/−2) at 3.15 eV. That study's energy at a charge of −1 isn't plain r²SCAN's, whose self-interaction tends to spread a carrier. The trapped hole's energy is taken from its orbital, as calculated in the same structure without that carrier.", "At a charge of −2, its 6 nearest O (at first 2.05 Å away) move about 0.1 Å outwards. At a charge of −1, with one unpaired electron and 67% of the atoms' spin on one O, its 6 nearest O (at first 2.05 Å away) move about 0.1 Å outwards. At a charge of 0, one O atom nearby moves 1.3 Å, and then has 1 O at 1.49 Å and 1 S at 1.61 Å, while 2 other O atoms move 0.7 to 1.3 Å towards the site.", "At a charge of 0, HSE06 leaves a force of 1.4 eV/Å, net of any in the perfect cell, on an atom, so that state might gain up to some tenths of an eV by relaxing. With self-interaction taken out, the study in r²SCAN traps a hole 3.15 eV from the valence-band top, at a charge of −1. Methods can differ by half an eV or more on such a carrier, even on one structure.", "At a charge of +2 and 0 at least one starting structure didn't settle, or rearranged the whole cell, and is left out. At a charge of 0 or above, the vacancy's holes can bond the anions around it in many ways. So further starting structures brought those anions together, or moved one towards the empty site. The most promising new structures, if any, were also relaxed in r²SCAN, and count where it finds them clearly lower. A still lower one isn't ruled out. At a charge of +1, r²SCAN's own state would be stable. It is left out, since this method can't put a further hole's energy on the same footing as the trapped first one's, so the defect may well turn positive.", "HSE06 often makes so wide a gap too narrow, by a few tenths of an eV or, in the widest, by over 2 eV, so levels may lie further from one edge or both than is given, and one just inside the true gap may be missed."]}, "run_times": {"this_property": ["Our DFT code, r²SCAN single point (20 atoms, 40 k-points): 12 s on 4 vCPUs (Intel Xeon 6975P-C).", "Our DFT code, HSE06 single point (20 atoms, 24 k-points): 55 s on 16 vCPUs (Intel Xeon).", "Our DFT code, r²SCAN single point with band energies (20 atoms, 72 k-points, bands at 4 k-points): 14 s on 4 vCPUs (AMD EPYC 9R45).", "Our DFT code, r²SCAN DFPT Γ-point phonons, permittivity and Born charges with their ground state (20 atoms, 40 k-points, further k-points of its own for the field's response): 4 s on one H100 GPU.", "pydefect, finite-size charge corrections, 45 runs: 2 to 4 s each on 4 vCPUs, summing to 1.9 min.", "Its runs, timed or not, include those on the perfect crystal, and the semilocal search for the defect's structures."]}}